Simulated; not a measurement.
{"formula": "CsTl2MnBr5", "space_group": "I4/mcm", "property": "band gap", "method": {"name": "HSE06, without phonons or spin–orbit coupling, but for the values that name the coupling", "program": "dft", "known_error": "In our tests on 44 magnetic insulators of 3d metals, HSE06 missed the measured gap, mostly an edge of absorption, by 0.7 eV on average, and was usually too wide."}, "notes": ["Excitations within a partly filled d shell can absorb light far below this gap.", "That is with the moments along c, and is only an estimate, since a magnet's band edges may be other states in the two methods.", "Coordinates of k are in the reciprocal axes of the conventional cell.", "The remaining notes are on the crystal's structure and ground state.", "r²SCAN+U+rVV10 can choose the wrong magnetic order, or give one to a crystal that really has none."], "structure": {"cell": {"a": 8.842, "c": 15.357}, "sites": [["Cs", "4a", 0, 0, 0.25], ["Tl", "8h", 0.1552, 0.6552, 0], ["Mn", "4b", 0, 0.5, 0.25], ["Br", "4c", 0, 0, 0], ["Br", "16l", 0.1548, 0.6548, 0.353]], "relaxed_in": "r²SCAN+U+rVV10 (U = 1.7 eV on Mn)", "starting_structure": "a calculated one from the Alexandria database"}, "values": {"band_gap_eV": 3.97, "gap_type": "direct", "valence_top_at": "zone-boundary point k = (0, 0, 1)", "conduction_bottom_at": "zone-boundary point k = (0, 0, 1)", "least_direct_gap_eV": 3.97, "band_gap_with_spin_orbit_eV": 3.67, "sizes_of_the_largest_moments_within_atomic_spheres_μB": {"Mn": 4.41}}, "ground_state": {"method": "r²SCAN+U+rVV10", "program": "dft", "energy_above_hull_meV_per_atom": 23, "band_gap_eV": 3.46, "band_gap_with_spin_orbit_eV": 3.16, "magnetic_order": "antiferromagnetic"}, "notes_on_the_results": {"notes": ["The gap with spin–orbit coupling is HSE06's, less the 0.30 eV that the coupling takes from the gap in r²SCAN+U+rVV10 on this structure."]}, "run_times": {"this_property": ["HSE06 single point with band energies (18 atoms, 16 k-points, bands at 2 k-points, spin-polarised): 2.0 min on 16 vCPUs (Intel Xeon)."]}}